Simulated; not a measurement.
{"formula": "Y2MnPt3Ge4", "space_group": "P-4m2", "property": "altermagnetism and spin splitting", "method": {"name": "r²SCAN", "program": "dft", "known_error": "Its classing of a given order agreed with a second analysis for all 137 antiferromagnets in our tests, so it is as sure as the calculated order and structure."}, "notes": ["In the calculated order, spins are opposed in half of the Mn–Mn pairs at 4.08 Å and in all at 5.77 Å. The real crystal's pattern can be another.", "The values leave out spin–orbit coupling.", "The remaining notes are on the crystal's structure and ground state.", "r²SCAN can give a metal moments that are too large, or that the real one lacks, and can choose the wrong order."], "caution": "The crystal's structure or ground state is in some doubt; see the notes after the results.", "structure": {"cell": {"a": 4.077, "c": 10.997}, "sites": [["Y", "2g", 0, 0.5, 0.2432], ["Mn", "1a", 0, 0, 0], ["Pt", "1b", 0.5, 0.5, 0], ["Pt", "2g", 0, 0.5, 0.6368], ["Ge", "1c", 0.5, 0.5, 0.5], ["Ge", "1d", 0, 0, 0.5], ["Ge", "2g", 0, 0.5, 0.8589]], "relaxed_in": "r²SCAN", "starting_structure": "a calculated one from the Alexandria database"}, "values": {"is_altermagnet": false, "largest_spin_moment_within_a_sphere_μB": 3.72}, "ground_state": {"method": "r²SCAN", "program": "dft", "energy_above_hull_meV_per_atom": 8, "magnetic_order": "antiferromagnetic"}, "notes_on_the_results": {"notes": ["It isn't an altermagnet, since a translation takes one spin's atoms to the other's, which makes the two spins' bands the same at every k-point. None of the orders that were searched is one.", "The remaining notes are on the crystal's structure and ground state.", "In its magnetic order, a distortion shifts atoms by up to 0.01 Å, which is averaged out in the structure that is given."]}}